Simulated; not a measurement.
{"formula": "CaMg(AsO4)F", "space_group": "C2/c", "property": "point defect", "of": {"defect": "Mg vacancy"}, "method": {"name": "HSE06 supercell at one k-point, with the atoms held where r²SCAN left them after a search in PBEsol, and corrected for its size", "program": "VASP 6.6.1, with our DFT code for the band gap and the permittivities, and pydefect 0.10.1 for the correction", "known_error": "This sort of defect wasn't checked systematically, but donors' levels deeper than 0.1 eV were 0.3 eV from measured ones on average, and anion vacancies' 0.5 eV; it binds localised holes less deeply than our study in r²SCAN, by up to 2 eV in the widest gaps."}, "notes": ["Charges from +4 to −2 were calculated, in a supercell of 80 atoms whose images lie 10.0 Å apart. There, at one mean-value k-point, away from Γ, VASP relaxed 46 defect structures with PBEsol, and then, with r²SCAN, the best at each charge that the defect held. A relaxation stops, often at its first step in the second functional, once it is predicted to gain under 4 meV more in the first or 8 meV in the second, and that gain is counted. One that runs out of steps may have up to 50 meV left. The size correction (after Kumagai and Oba) uses a static permittivity of 7.9 to 15.1 by axis.", "At a charge of 0 or above, the vacancy's holes can bond the anions around it in many ways. So further starting structures brought those anions together, or moved one towards the empty site. The most promising new structures, if any, were also relaxed in r²SCAN, and count where it finds them clearly lower. A still lower one isn't ruled out.", "Each charge's spin was chosen at a k-point that splits degenerate levels, and in PBEsol unless another came close there, so a higher one may be the true one. Only the nearest neighbours are listed, so longer bonds may be left out.", "The remaining notes are on the crystal's structure and ground state.", "The gap in r²SCAN is typically 20 to 30% too narrow, by our tests."], "caution": "Some of these results are doubtful; see the notes after them.", "values": {"host_band_gap_eV": 6.32, "stable_charges": [3, 2, -2], "transition_levels": [{"charges": "+3/+2", "above_valence_band_eV": 0.57, "below_conduction_band_eV": 5.75}, {"charges": "+2/-2", "above_valence_band_eV": 1.71, "below_conduction_band_eV": 4.61}]}, "structure": {"cell": {"a": 6.698, "b": 8.944, "c": 7.066, "beta": 113.42}, "sites": [["Ca", "4e", 0, 0.3322, 0.25], ["Mg", "4a", 0, 0, 0], ["As", "4e", 0, 0.6787, 0.25], ["O", "8f", 0.1133, 0.2152, 0.6203], ["O", "8f", 0.179, 0.438, 0.9231], ["F", "4e", 0, 0.0818, 0.25]], "relaxed_in": "r²SCAN", "starting_structure": "a calculated one from the Materials Project"}, "ground_state": {"method": "r²SCAN", "program": "our DFT code", "energy_above_hull_meV_per_atom": 0, "magnetic_order": "none"}, "notes_on_the_results": {"notes": ["VASP then ran HSE06 on seven of the defect's structures and on the perfect cell, with the atoms held. Those are the states that were stable in r²SCAN or might become so, and the hybrid hasn't tested any other charge. The valence-band top is the perfect cell's highest level, moved by r²SCAN's step from its k-point to the true top, and the gap of 6.3 eV is HSE06's by our DFT code.", "As the Fermi level rises through the gap, the defect's charge goes from +3 to +2, then −2. (+3/+2) lies 0.57 eV above the valence-band top and 5.75 eV below the conduction-band bottom. (+2/−2) lies 1.71 eV above the valence-band top and 4.61 eV below the conduction-band bottom. It takes more than one electron at once (negative U), and there the charge +1 lies 0.11 eV higher, 0 lies 0.20 eV higher and −1 lies 0.30 eV higher.", "Counting from the valence-band top, the study from r²SCAN's energies, in the same gap, has (+3/+2) at 0.88 eV; (+2/−1) unsettled at 1.40 eV; (−1/−2) at 2.26 eV. That study's energy at a charge of −1 isn't plain r²SCAN's, whose self-interaction tends to spread a carrier. The trapped hole's energy is taken from its orbital, as calculated in the same structure without that carrier.", "At a charge of −2, its 2 nearest F (at first 1.91 Å away) move about 0.05 Å inwards, and its 4 nearest O (at first 2.07 to 2.12 Å away) move about 0.3 Å outwards. At a charge of +2, with two unpaired electrons and 98% of the atoms' spin on two O, one As atom nearby moves 1.3 Å away from the site, and then has 4 O at 1.64 to 1.93 Å, while one other As atom moves 0.9 Å away from the site, and two O have formed a bond of 1.21 Å. At a charge of +3, with one unpaired electron and 92% of the atoms' spin on three O, one O atom nearby moves 2.8 Å, into the empty site, and then has 1 O at 1.22 Å.", "At a charge of +3, HSE06 leaves a force of 2.1 eV/Å, net of any in the perfect cell, on an atom, so that state might gain up to some tenths of an eV by relaxing. With self-interaction taken out, the study in r²SCAN traps a hole 2.26 eV from the valence-band top, at a charge of −1. Methods can differ by half an eV or more on such a carrier, even on one structure.", "In the study in r²SCAN, the last hole at a charge of +3 is bound hardly more deeply, if at all, than one that traps itself in the perfect crystal, which gains 1.13 eV with its self-interaction avoided. So it may belong or pass to the host, and that charge may not be stable. HSE06 often makes so wide a gap too narrow, by a few tenths of an eV or, in the widest, by over 2 eV, so levels may lie further from one edge or both than is given, and one just inside the true gap may be missed.", "The remaining notes are on the crystal's structure and ground state.", "The crystal's relaxation began in space group Cc with 16 atoms in the primitive cell, and ended within 0.03 Å of the higher symmetry of space group C2/c."]}, "run_times": {"this_property": ["Our DFT code, r²SCAN single point (16 atoms, 48 k-points): 9 s on 4 vCPUs (AMD EPYC).", "Our DFT code, HSE06 single point (16 atoms, 30 k-points): 26 s on 16 vCPUs (AMD EPYC).", "Our DFT code, r²SCAN single point with band energies (16 atoms, 120 k-points, bands at 4 k-points): 17 s on 4 vCPUs (AMD EPYC).", "Our DFT code, r²SCAN DFPT Γ-point phonons, permittivity and Born charges with their ground state (16 atoms, 48 k-points, further k-points of its own for the field's response): 34 s on 16 vCPUs (AMD EPYC).", "pydefect, finite-size charge corrections, 54 runs: 2 to 5 s each on 4 vCPUs (AMD EPYC), summing to 2.3 min.", "Its runs, timed or not, include those on the perfect crystal, and the semilocal search for the defect's structures."]}}